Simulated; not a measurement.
{"formula": "La2Pd4AlGe3", "space_group": "P-4m2", "property": "electric field gradients and quadrupole couplings", "method": {"name": "r²SCAN", "program": "our DFT code", "known_error": "In our tests on 74 crystals, 83 quadrupole couplings of various elements lay typically 10% from the measured ones, and within 25% four times in five, though small ones can be far off."}, "notes": ["The gradients are for atoms at rest. Vzz is the tensor's principal value of largest size. A coupling is the size of eQVzz/h, for the isotope's tabulated quadrupole moment Q (Stone, IAEA, INDC(NDS)-0833, 2021). A site's number counts its element's sites in the structure's order."], "caution": "Some of these results are doubtful; see the notes after them.", "structure": {"cell": {"a": 4.343, "c": 10.303}, "sites": [["La", "2g", 0, 0.5, 0.2487], ["Pd", "1a", 0, 0, 0], ["Pd", "1b", 0.5, 0.5, 0], ["Pd", "2g", 0, 0.5, 0.6275], ["Al", "1c", 0.5, 0.5, 0.5], ["Ge", "1d", 0, 0, 0.5], ["Ge", "2g", 0, 0.5, 0.8711]], "relaxed_in": "r²SCAN", "starting_structure": "a calculated one from the Alexandria database"}, "values": {"sites": {"La": {"Vzz_1e21_V_per_m2": 3.99, "asymmetry": 0.86, "isotope": "139La", "quadrupole_coupling_size_MHz": 19.9, "highest_NQR_line_MHz": 3.92}, "Pd1": {"Vzz_1e21_V_per_m2": 1.93, "asymmetry": 0.0, "isotope": "105Pd", "quadrupole_coupling_size_MHz": 30.7, "highest_NQR_line_MHz": 9.22}, "Pd2": {"Vzz_1e21_V_per_m2": 1.88, "asymmetry": 0.0, "isotope": "105Pd", "quadrupole_coupling_size_MHz": 29.9, "highest_NQR_line_MHz": 8.98}, "Pd3": {"Vzz_1e21_V_per_m2": 3.33, "asymmetry": 0.79, "isotope": "105Pd", "quadrupole_coupling_size_MHz": 53.1, "highest_NQR_line_MHz": 14.5}, "Al": {"Vzz_1e21_V_per_m2": -1.71, "asymmetry": 0.0, "Vzz_axis": "along c", "isotope": "27Al", "quadrupole_coupling_size_MHz": 6.07, "highest_NQR_line_MHz": 1.82}, "Ge1": {"Vzz_1e21_V_per_m2": -5.49, "asymmetry": 0.0, "isotope": "73Ge", "quadrupole_coupling_size_MHz": 26.0, "highest_NQR_line_MHz": 4.34}, "Ge2": {"Vzz_1e21_V_per_m2": 0.74, "asymmetry": 0.02, "isotope": "73Ge", "quadrupole_coupling_size_MHz": 3.51, "highest_NQR_line_MHz": 0.585}}}, "ground_state": {"method": "r²SCAN", "program": "our DFT code", "energy_above_hull_meV_per_atom": 31, "magnetic_order": "none"}, "notes_on_the_results": {"notes": ["By Löwdin's projections, Al's p orbital along the axis of Vzz holds 0.83 electrons, and the two across it 0.67 each on average. These counts move charge from anions to cations, so they compare only between sites with like neighbours, and to about 0.03 electron. In our tests an imbalance of under 0.2 electron followed the gradient poorly.", "The gradient at Pd1, Pd2 and Pd3 is what is left of large parts that cancel. In our repeats of gradients over 0.3 × 10²¹ V/m² that passed our other checks, our DFT code's and VASP's sizes differed by over a quarter at 3 of 36 sites of Pd and 12 of 55 of Pt.", "At La, Pd1, Pd2, Pd3, Ge1 and Ge2, a coarser mesh of k-points may change the gradient by up to a quarter, or by 0.04 × 10²¹ V/m² where it is small.", "Where the asymmetry is near 1, Vzz's sign and axis say little."]}, "run_times": {"this_property": ["Our DFT code, r²SCAN single point with electric field gradients (10 atoms, 2,000 k-points): 33 s on 16 vCPUs (AMD EPYC).", "Our DFT code, r²SCAN single point with electric field gradients (10 atoms, 968 k-points): 50 s on 4 vCPUs (AMD EPYC).", "Our DFT code, r²SCAN single point (10 atoms, 432 k-points): 45 s on 4 vCPUs (AMD EPYC).", "Together these used 15 vCPU-minutes."]}}